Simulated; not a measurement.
{"formula": "GaAl(PO4)2", "space_group": "C2", "property": "phonon spectrum", "method": {"name": "harmonic phonons by finite displacements in r²SCAN", "program": "The DFT code for the forces and phonopy 4.13 for the interpolation, with our own scripts for the force constants and sums", "known_error": "In our tests of r²SCAN on insulators without moments, the highest optical frequency at Γ, without any longitudinal shift, was typically 1.3% from the measured one (91 crystals) and the entropy at 298 K 1.2% (62), with nine in ten within about 6 and 4%, but one soft polar mode was 30% too low."}, "notes": ["The force constants are from frozen waves at 10 distinct wavevectors, on a superlattice that is at least 13 Å across.", "The LO–TO splitting is from Born charges and ε∞ found by perturbation theory with r²SCAN.", "The optical frequencies at Γ are without the shift of the longitudinal modes.", "The sums over the modes are given whether or not the crystal survives to each temperature, and leave out anharmonicity and thermal expansion.", "An instability between the calculated wavevectors could be missed, as could a weak one to a uniform strain.", "The Debye temperature is that of a Debye spectrum with the same mean frequency, and can lie far from the usual one, which rests on the sound waves.", "The dispersion's lines are in the reciprocal axes of the conventional cell, and run from Γ up to the wave that doubles the primitive cell. A point with * is interpolated, which is least sure for the lowest branches, and can make a real mode imaginary. At ζ = 0 the longitudinal modes have their shift for that direction.", "Wavevectors q are in the reciprocal axes of the conventional cell.", "The remaining notes are on the crystal's structure and ground state.", "The gap in r²SCAN is typically 20 to 30% too narrow, by our tests."], "values": {"has_imaginary_modes": false, "highest_frequency_cm-1": 1237, "optical_frequencies_at_gamma_cm-1": [59, 105, 132, 150, 165, 173, 204, 261, 285, 338, 344, 363, 375, 388, 415, 420, 491, 493, 523, 607, 643, 660, 689, 717, 732, 1053, 1056, 1064, 1082, 1107, 1108, 1121, 1207], "highest_longitudinal_frequency_at_gamma_cm-1": 1237, "frequencies_at_zone_boundary_cm-1": {"q = (1/2, 1/2, 1/2)": [34, 44, 46, 51, 132, 139, 172, 187, 197, 235, 251, 277, 312, 350, 360, 389, 401, 410, 447, 458, 492, 511, 631, 648, 657, 702, 724, 732, 1054, 1056, 1073, 1106, 1108, 1118, 1184, 1218], "q = (1, 0, 0)": [45, 49, 53, 68, 160, 165, 174, 200, 215, 235, 243, 285, 293, 357, 377, 380, 393, 402, 439, 448, 529, 530, 619, 641, 657, 693, 708, 756, 1054, 1074, 1075, 1110, 1124, 1124, 1172, 1221], "q = (1/2, 1/2, 0)": [61, 63, 104, 110, 128, 135, 150, 163, 186, 226, 244, 289, 310, 355, 358, 387, 398, 414, 450, 465, 490, 528, 632, 637, 651, 703, 722, 733, 1054, 1066, 1071, 1105, 1109, 1120, 1176, 1226], "q = (0, 0, 1/2)": [73, 73, 73, 81, 115, 117, 123, 137, 187, 190, 274, 288, 329, 349, 367, 371, 392, 402, 439, 491, 493, 535, 622, 646, 667, 683, 729, 738, 1053, 1056, 1078, 1094, 1106, 1108, 1209, 1215], "q = (1, 0, 1/2)": [90, 95, 117, 122, 128, 139, 143, 152, 220, 251, 257, 263, 310, 358, 375, 379, 395, 403, 441, 444, 522, 527, 616, 619, 669, 698, 710, 763, 1058, 1071, 1078, 1113, 1122, 1125, 1168, 1216]}, "dispersion_cm-1": {"(ζ, 0, 0)": {"ζ = 0": [0, 0, 0, 59, 106, 132, 152, 165, 173, 204, 261, 305, 338, 344, 363, 375, 397, 418, 420, 491, 511, 550, 607, 643, 660, 689, 719, 732, 1053, 1063, 1076, 1082, 1107, 1121, 1207, 1216], "ζ = 1/2": [41, 49, 93, 104, 135, 138, 147, 179, 183, 207, 264, 285, 308, 351, 360, 384, 402, 408, 445, 473, 500, 549, 617, 635, 657, 695, 711, 747, 1055, 1069, 1071, 1104, 1110, 1122, 1186, 1220], "ζ = 1": [45, 49, 53, 68, 160, 165, 174, 200, 215, 235, 243, 285, 293, 357, 377, 380, 393, 402, 439, 448, 529, 530, 619, 641, 657, 693, 708, 756, 1054, 1074, 1075, 1110, 1124, 1124, 1172, 1221]}, "(0, ζ, 0)": {"ζ = 0": [0, 0, 0, 59, 105, 136, 150, 166, 174, 204, 264, 285, 344, 346, 363, 378, 388, 415, 464, 492, 493, 523, 619, 643, 660, 689, 717, 736, 1056, 1064, 1071, 1082, 1108, 1121, 1184, 1237], "ζ = 1/2": [42, 51, 89, 117, 126, 147, 154, 157, 197, 201, 248, 286, 317, 351, 377, 384, 388, 406, 456, 470, 516, 518, 614, 651, 653, 690, 723, 739, 1055, 1070, 1071, 1104, 1110, 1122, 1179, 1228], "ζ = 1": [45, 49, 53, 68, 160, 165, 174, 200, 215, 235, 243, 285, 293, 357, 377, 380, 393, 402, 439, 448, 529, 530, 619, 641, 657, 693, 708, 756, 1054, 1074, 1075, 1110, 1124, 1124, 1172, 1221]}, "(0, 0, ζ)": {"ζ = 0": [0, 0, 0, 59, 106, 132, 150, 165, 173, 216, 261, 286, 338, 344, 363, 375, 388, 420, 428, 491, 493, 540, 607, 656, 660, 689, 732, 735, 1053, 1056, 1082, 1087, 1107, 1108, 1207, 1218], "ζ = 1/4*": [40, 46, 51, 78, 103, 119, 152, 159, 166, 209, 267, 287, 333, 347, 364, 373, 390, 410, 435, 491, 493, 538, 614, 650, 664, 686, 730, 737, 1053, 1056, 1079, 1091, 1106, 1108, 1208, 1217], "ζ = 1/2": [73, 73, 73, 81, 115, 117, 123, 137, 187, 190, 274, 288, 329, 349, 367, 371, 392, 402, 439, 491, 493, 535, 622, 646, 667, 683, 729, 738, 1053, 1056, 1078, 1094, 1106, 1108, 1209, 1215]}}, "density_of_states": {"bin_width_cm-1": 100, "percent_of_modes": [10, 15, 9, 13, 10, 4, 11, 6, 0, 0, 9, 10, 3]}, "mean_frequency_cm-1": 527, "mean_frequency_by_element_cm-1": {"Ga": 252, "Al": 487, "P": 661, "O": 534}, "debye_temperature_of_the_mean_frequency_K": 1012, "widest_gap_cm-1": 288, "branch_groups": [{"branches": 22, "range_cm-1": [0, 560], "kinetic_energy_percent": {"O": 69, "Ga": 12, "P": 10}}, {"branches": 3, "range_cm-1": [607, 669], "kinetic_energy_percent": {"O": 60, "P": 30}}, {"branches": 3, "range_cm-1": [683, 763], "kinetic_energy_percent": {"O": 42, "Al": 30, "P": 27}}, {"branches": 6, "range_cm-1": [1051, 1125], "kinetic_energy_percent": {"O": 75, "P": 23}}, {"branches": 2, "range_cm-1": [1168, 1237], "kinetic_energy_percent": {"O": 67, "P": 32}}], "zero_point_energy_meV_per_atom": 98.1, "vibrational_free_energy_meV_per_atom": {"50 K": 98, "100 K": 96, "200 K": 88, "298 K": 74, "600 K": 1, "1000 K": -146}, "vibrational_entropy_J_per_K_mol_atoms": {"50 K": 1.7, "100 K": 4.8, "200 K": 11.0, "298 K": 16.4, "600 K": 29.3, "1000 K": 40.7}, "isochoric_heat_capacity_J_per_K_mol_atoms": {"50 K": 2.9, "100 K": 6.4, "200 K": 11.8, "298 K": 15.5, "600 K": 21.1, "1000 K": 23.3}, "isochoric_specific_heat_at_298_K_J_per_g_K": 0.647, "mean_on_site_force_constant_N_per_m": {"Ga": 401, "Al": 475, "P": 1072, "O": 400}, "rms_displacement_along_one_axis_at_298_K_Å": {"Ga": 0.099, "Al": 0.098, "P": 0.095, "O": 0.133}, "rms_displacement_along_one_axis_at_0_K_Å": {"Ga": 0.042, "Al": 0.048, "P": 0.043, "O": 0.065}, "rms_displacement_by_axis_at_298_K_Å": {"Ga": {"a": 0.1, "b": 0.101, "c": 0.095}, "Al": {"a": 0.098, "b": 0.097, "c": 0.099}, "P": {"a": 0.092, "b": 0.097, "c": 0.095}, "O": {"a": 0.138, "b": 0.138, "c": 0.122}}}, "structure": {"cell": {"a": 7.044, "b": 7.028, "c": 6.911, "beta": 90.53}, "sites": [["Ga", "2a", 0, 0, 0], ["Al", "2b", 0, 0.6208, 0.5], ["P", "4c", 0.1871, 0.3086, 0.7498], ["O", "4c", 0.0551, 0.1387, 0.7855], ["O", "4c", 0.0682, 0.4833, 0.6981], ["O", "4c", 0.1836, 0.7655, 0.421], ["O", "4c", 0.1991, 0.8452, 0.0634]], "relaxed_in": "r²SCAN", "starting_structure": "a calculated one from the Materials Project"}, "ground_state": {"method": "r²SCAN", "program": "dft", "energy_above_hull_meV_per_atom": 8, "magnetic_order": "none"}, "notes_on_the_results": {"notes": ["The zone's boundary is listed only where a wave doubles the cell. The softest mode there has 58% of its kinetic energy on O, 25% on Ga and 16% on P. O moves furthest."]}, "run_times": {"this_property": ["r²SCAN single point, 166 runs: from 9 s (12 atoms, 64 k-points) to 40 s (24 atoms, 32 k-points) on 4 vCPUs (AMD EPYC), summing to 60 min.", "r²SCAN single point, 73 runs (48 atoms, 16 k-points): 13 to 20 s each on 16 vCPUs (AMD EPYC), summing to 19 min.", "r²SCAN DFPT permittivity and Born charges with their ground state (12 atoms, 64 k-points, further k-points of its own for the field's response): 12 s on 16 vCPUs (AMD EPYC).", "phonopy, phonon spectrum and thermal properties from given force constants (12 atoms): 4 s on 4 vCPUs (AMD EPYC).", "phonopy, phonon density of states from given force constants (12 atoms): 3 s on 4 vCPUs (AMD EPYC).", "phonopy, phonon dispersion from given force constants (12 atoms): 2 s on 4 vCPUs (AMD EPYC).", "Together these used 9.2 vCPU-hours."]}}